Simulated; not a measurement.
{"step": "SiHF2* → SiHF* + F*", "face": "MnP-type RhSi(011)", "about": "Part of a network of reactions for the thermal atomic layer deposition of RhSi on itself. The slab was cut from the crystal at rev-vdW-DF2's lattice (a = 5.570, b = 3.107, c = 6.393 Å), and is 7.0 Å thick, with its lowest 50% of atoms held and Si outermost. In rev-vdW-DF2 it had the lowest surface energy of 38 endings of 9 low-index faces that aren't polar, each in its smallest cell, at chemical potentials midway between those of the film's equilibria with its two neighbouring solids. In rev-vdW-DF2's tests of this slab with Cl, CO and an adatom, a finer k-mesh than the energies' moved an energy of adsorption by up to 0.02 eV (1.2%), and more held layers by 0.05 eV (3.8%), where the percentages are of those energies' mean size. The film is taken to be this form of the crystal, though it may grow in another, or be amorphous.", "method": "Plane-wave PAW DFT in our DFT code. rev-vdW-DF2 made the structures and vibrations, from starts that learned potentials proposed, and r²SCAN+rVV10, optB88-vdW and RPBE are single points on those structures. optB88-vdW is close kin to rev-vdW-DF2, so their agreement shows little, and RPBE has no dispersion, so it binds large fragments too weakly. A star marks what is adsorbed. Each fragment is alone in its cell on a clean face, where a film that grows is crowded and rough. Energies are electronic, with no zero-point energy unless they say so. The slab is Rh48Si48, with its lowest 48 atoms held, in a cell of 1.58 nm² by 22.5 Å, with a dipole correction. Its k-mesh is 2×2 shifted for structures and 2×2 shifted for energies, which are extrapolated from a Gaussian smearing of 0.2 eV. Each energy had a search for lower electronic states. rev-vdW-DF2's also tested for a magnet, and the other methods have spin only where it found one. Wavenumbers are with the slab held still, so by the reduced mass the stretch of a bond to one of its atoms is too low, by up to about half where that atom is much the lighter. Reactants and products are each at their lowest found, and apart, from runs that aren't among those timed here. Atoms count as bonded within 1.22 times the sum of their covalent radii plus 0.1 Å, and hollows of different stacking aren't told apart.", "search": "The learned potential PET-MAD began 18 scans and 40 guesses with the bonds half made, and refined the lowest, which it also tried at 24 other places. Another learned potential climbed from 32 copies of the lowest tops. DFT tried 3 of the lowest paths, and a lower one may exist. Moves between sites and conformers are taken to be faster than the step. One calculator jumped between all these structures, which is the likely cause of any warning on its trajectory's energy.", "known_errors": ["Against 15 barriers of small molecules on Ru, Rh, Ir and NiAl, derived from measurements (three are those of functionals that match molecular beams, one of them RPBE), the mean absolute error was 0.41 eV (46% of the mean size) in rev-vdW-DF2, 0.50 (55%) in r²SCAN+rVV10, 0.35 (39%) in optB88-vdW and 0.16 (18%) in RPBE. On average rev-vdW-DF2 put the 7 from the gas 0.56 eV (77%) too low, the 5 splittings on the surface 0.29 eV (31%) too low and the 3 recombinations 0.28 eV (22%) too high. In rev-vdW-DF2, 29 differences between them of over 0.2 eV (0.87 on average) were 58% off, and 86% had the right sign. So rev-vdW-DF2 missed our pass mark (0.2 eV and 25%, with differences under 50% off and 85% right in sign). RPBE met it. Trends between faces are barely tested. No measured case had a halogen, a precursor or a large ligand, or was on Mo or a silicide.", "A random 162 steps were searched again on PET-MAD alone, about three times as hard and from another seed. In rev-vdW-DF2 its top was over 0.1 eV lower (about 14% of a typical barrier) in 24, and that much higher in 11. Only 10 of the lower ones were converged saddles that lead to the products, and those were at most 0.5 eV lower.", "As a test of the program alone, VASP made r²SCAN+rVV10 single points on the same structures for 1099 steps of smaller fragments without spin. Its barriers differed from our DFT code's by a mean 0.004 eV (0.6% of their mean size), and by at most 0.03."], "outcome": "The top is a saddle that was converged on DFT's forces, with a negative curvature along its mode. DFT relaxations from its two sides gave the structures before and after it. Those could stop at 0.05 eV/Å, so either may be a shelf and no true minimum.", "top_above_the_reactants_eV": {"rev-vdW-DF2": 0.25, "r²SCAN+rVV10": 0.29, "optB88-vdW": 0.23, "RPBE": 0.31, "range": "0.08 eV, 30% of their mean size (0.06 eV without RPBE)"}, "reaction_energy_eV": {"rev-vdW-DF2": -0.17, "r²SCAN+rVV10": -0.13, "optB88-vdW": -0.2, "RPBE": -0.19, "range": "0.07 eV, 41% of their mean size (0.07 eV without RPBE)", "signs": "agree"}, "rates": {"about": "By transition-state theory, at kT/h over the highest in free energy of the top and the two sides, with no tunnelling, diffusion or count of equivalent paths. Where two fragments meet, a constant is per site, and is to be multiplied by both coverages. The adsorbate's atoms vibrate harmonically on a rigid slab, with imaginary modes and those under 50 cm⁻¹ raised to that, which understates the entropy of what is loosely bound.", "°C": [200, 300, 400], "forward": {"rev-vdW-DF2_zero_point_change_to_the_top_eV": -0.02, "rev-vdW-DF2_prefactor_over_the_top_at_300_°C_per_s": "4.7e+12", "log10_rate_constant_per_s": {"rev-vdW-DF2": [10.2, 10.6, 11.0], "r²SCAN+rVV10": [9.7, 10.2, 10.6], "optB88-vdW": [10.3, 10.8, 11.1], "RPBE": [9.5, 10.1, 10.5], "range": [0.8, 0.7, 0.6], "range_without_RPBE": [0.6, 0.6, 0.5]}}, "backward": {"rev-vdW-DF2_zero_point_change_to_the_top_eV": -0.01, "rev-vdW-DF2_prefactor_over_the_top_at_300_°C_per_s": "2.5e+12", "log10_rate_constant_per_s": {"rev-vdW-DF2": [8.1, 8.8, 9.4], "r²SCAN+rVV10": [7.9, 8.7, 9.3], "optB88-vdW": [7.9, 8.7, 9.2], "RPBE": [7.1, 8.1, 8.7], "range": [1.0, 0.7, 0.7], "range_without_RPBE": [0.2, 0.1, 0.2]}}}, "in_rev-vdW-DF2": {"apart": {"SiHF2*": "Si to 2 Rh; H to 1 Rh", "F*": "F to 1 Si", "SiHF*": "Si to 2 Rh"}, "along_the_path": {"before": {"eV_against_the_top_on_the_structures_mesh": -0.25, "parting_F1–Si2_Å": 1.62, "bonded": "Si to 2 Rh; H to 1 Rh"}, "top": {"eV_against_the_top_on_the_structures_mesh": 0.0, "parting_F1–Si2_Å": 1.98, "bonded": "F to 1 Si; Si to 2 Rh and 1 Si"}, "after": {"eV_against_the_top_on_the_structures_mesh": -0.41, "parting_F1–Si2_Å": 3.17, "bonded": "F to 1 Si; Si to 2 Rh"}}, "at_the_top": {"bonds_to_the_slab_Å": {"F1–Si(s)": [1.8], "Si2–Rh(s)": [2.33, 2.55], "Si2–Si(s)": [2.86]}, "own_bonds_Å": {"F1–Si2": 1.98, "Si2–H3": 1.5, "Si2–F4": 1.61}, "bader_charge_e": -0.2, "bader_charges_e": {"F1": -0.89, "Si2": 2.15, "H3": -0.6, "F4": -0.86}, "work_function_eV": {"clean": 4.84, "with_it": 4.96}, "d_band_centre_of_the_bonded_atoms_when_clean_eV": -2.06, "largest_move_of_a_slab_atom_Å": 0.15, "wavenumbers_cm-1": "88i 90 100 137 185 237 265 425 728 774 831 2103", "structure_Å": "F1 0.00 0.00 1.81; Si2 1.90 0.35 1.38; H3 2.22 -0.91 2.13; F4 2.23 1.49 2.46; Si(s) -0.65 0.04 0.13; Rh(s) 1.34 1.19 -0.72; Rh(s) 3.37 -0.70 -0.43"}}, "run_times": ["a search for a fragment's poses with the learned potential PET-MAD (100 atoms): 439 s on 16 vCPUs (AMD EPYC).", "a search for a step's saddles with the learned potential PET-MAD (100 atoms): 781 s on 16 vCPUs (Intel Xeon).", "rev-vdW-DF2 search for a saddle and its ends in our DFT code, with the learned potential PET-MAD choosing the steps (100 atoms): 1,355 s on 16 vCPUs (Intel Xeon).", "rev-vdW-DF2 relaxation of a slab in our DFT code (96 atoms): 34 s on 16 vCPUs (AMD EPYC).", "rev-vdW-DF2 single point on a slab in our DFT code, with a search for lower electronic states, 3 runs (96 to 100 atoms): 20 to 531 s each on 16 vCPUs (AMD EPYC, Intel Xeon).", "r²SCAN+rVV10 single point on a slab in our DFT code, with a search for lower electronic states, 2 runs (96 to 100 atoms): 92 to 98 s each on 16 vCPUs (AMD EPYC).", "optB88-vdW single point on a slab in our DFT code, with a search for lower electronic states, 2 runs (96 to 100 atoms): 28 to 34 s each on 16 vCPUs (AMD EPYC).", "RPBE single point on a slab in our DFT code, with a search for lower electronic states, 2 runs (96 to 100 atoms): 19 to 29 s each on 16 vCPUs (AMD EPYC, Intel Xeon).", "searches for saddles and their ends with a learned potential, and not DFT (100 atoms): 14 s on one shared H100.", "rev-vdW-DF2 force constants of an adsorbate by finite differences in our DFT code (100 atoms): 391 s on 16 vCPUs (AMD EPYC)."]}